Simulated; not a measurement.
{"film": "amorphous In–Ga–Zn oxide (In:Ga:Zn = 10:1:1)", "defect": "an oxygen vacancy", "series": "Oxygen vacancies in amorphous In–Ga–Zn oxide (In:Ga:Zn = 10:1:1), from site to site", "method": "Plane-wave PAW DFT in our DFT code, at the one k-point (¼, ¼, ¼) and at the film's own fixed lattice. r²SCAN found the structures, with the middle of a smooth cutoff at 330 eV in the searches and then at 540 eV. HSE06, DD-PBE0 and HISS are single points at those structures, at 510 eV. DD-PBE0 has 1/ε∞ = 0.25 of exact exchange, by the film's calculated ε∞, and HISS is a double range-separated hybrid. An even number of electrons was relaxed without spin, and then tested for a lower magnetic state in r²SCAN, but in the hybrids only at saddles with a narrow gap. \"HSE06, relaxed\" is no single point, but has each structure converged again in HSE06. At each charge DFT relaxed starting structures about the site, and for a full shell that stayed there a learned potential proposed more. The lowest form at the site was taken, which needn't be the lowest in the cell. Where hops were searched, it then settled, step by step, into any lower minimum that it reaches with its electrons kept, either over less than 0.2 eV or, if that minimum is no hop away, by a way no higher than its lowest hop. Values are for the settled form unless they say otherwise. A vacancy lies at that O site of the perfect film which is left over when all O are matched to those by the least movement, so it can move while trapped electrons stay on some of the same metals. An ionised one often settles at another site, and its main level then includes that move. Annealing, which wasn't done, would let an ionised one find lower sites and the glass close up further about it, and so raise its levels. A formation energy has the Fermi level at the conduction edge, counts O from ½O₂ and H from ½H₂ at rest, and has Kumagai and Oba's correction for a charge's images. A level (q/q′) is the Fermi level at which those charges tie. Levels are counted from the same method's conduction edge in the perfect cell, with its atoms at rest, so a negative one is in the gap and a positive one in the band. That edge is at Γ, from a 2×2×2 mesh. Electrons that spread over more than a quarter of the atoms are the band's, and give no value. Atoms' shares and charges, lengths and harmonic wavenumbers are r²SCAN's. A free energy adds the ideal gas and three modes for each atom that comes or goes, and no other change in the film's vibrations or edges. To see whether the glass itself had relaxed, each full shell's form was undone, with any missing O put back in the best of up to 25 holes. A form one hop away wasn't, and may include such a gain. It's the end of one of the lowest few hops, and others may end lower. In, Ga and Zn count as bonded to O within 2.65, 2.35 and 2.5 Å, and to H within 2.45, 2.2 and 2.25. A bond to O is broken or made if it passes that by 0.15 Å on both sides. Coordinates are in Å from the O, the vacant site, the H or the middle of two H.", "film's_making": "The film is modelled by 7 cubic, periodic and stoichiometric cells of 177 atoms, with no surface and no hydrogen of their own. A learned potential cooled each from a melt, at 30 K/ps from 1,900 to 700 K, at no pressure. Most compositions were cooled more slowly, but those like this one then tend to crystallise. 1 more of this film's cells was dropped for beginning to crystallise. r²SCAN relaxed the cells to zero pressure, though a cube keeps a shear stress of about 1 GPa, and aged them: it put a vacancy (neutral, and +2) or a proton at each O, or a hydride beside each metal atom, relaxed, undid that and relaxed again, and kept any form that was over 0.04 eV lower with no O–O or metal–metal bond. A wider search can still find lower ones. A sputtered or ALD film isn't made so, and its structure may differ.", "known_errors": "At 34 sites r²SCAN's search was repeated with twice the effort and another seed. Of their 60 forms, 49 kept their energy within 0.05 eV. Seven came out lower, by up to 0.4 eV (about 30% of r²SCAN's gap), and four higher, by up to 0.75. Forms in five compositions were relaxed again in cells eight times as large, in r²SCAN at the lower cutoff and with no new search. Some bare vacancies then gave their electrons to the band, and fell by 0.4 to 1.5 eV (30% of r²SCAN's gap or more), so the small cell can hold forms that a film wouldn't. They were all three neutral ones whose filled level lay within 0.3 eV of the conduction edge, three of 13 from there to 0.7, and seven of nine at +1 within 0.6, but none of 13 deeper forms. With electrons kept at the defect, 39 levels moved by 0.05 eV (root mean square; 4% of that gap), and 81 formation energies by 0.06, but 20 others, in which more than five atoms move over 0.5 Å, by 0.18 (15%). At the same structures, 16 r²SCAN levels differed in VASP by 0.04 eV, and 40 formation energies by 0.07 (root mean squares; 3 and 5% of the gap). From each method's conduction edge, 29 levels lay on average 0.57 eV higher in r²SCAN than in the RPA with G₀W₀'s edge, and 0.40 higher in HSE06 (19 and 14% of G₀W₀'s gap). DD-PBE0's and HISS's differed from the RPA's by 2 and 5% of it (root mean squares), though their gaps are 17% wider. Where the ionised vacancy barely stays at its site, how far it settles depends on the search. ", "lab_check": "We found no measured thermodynamic level or formation energy of this defect in an amorphous film, so those and their trends with composition are unchecked. In crystalline ZnO, each method makes the vacancy deep, with no stable +1 charge, as is observed. Its filled level's depth there was 32% (1.0 eV) less than its absorption peak's energy in HSE06, which misses our bar of 0.8 eV, and 9 to 11% less in DD-PBE0 and HISS. With no bar set, 53 neutral vacancies' filled levels in amorphous InGaZnO₄ were compared with the mean optical depths of states in two sorts of transistor, which were put down to vacancies only by comparison with DFT. On average HSE06's were 17 and 31% too shallow, DD-PBE0's 36 and 13% too deep, and HISS's within 15%. HSE06's gap of amorphous InGaZnO₄ is 21% under measured ones, and DD-PBE0's and HISS's are 8 to 9% over.", "cell": {"atoms": "In60 Ga6 Zn6 O105", "side_Å": 13.34, "film's_density_g/cm³": 6.57}, "site": "cell 1, site 161 (In3), an O that was chosen at random, apart from its cell's others", "that_O_in_the_perfect_film": {"its_metals_(and_how_many_O_each_has)": "In at 2.06 Å (5 O), In at 2.10 Å (6 O), In at 2.11 Å (5 O)", "Bader_charge_e": -1.29, "electron's_potential_energy_over_the_mean_at_O_eV": 0.23, "atoms_within_3.5_Å_xyz": "O 0.00 0.00 0.00; In -1.64 0.96 -0.81; In 0.48 -1.94 -0.64; In 0.28 0.85 1.91; O 2.32 0.66 1.29; O 1.67 -0.72 -2.12; In 2.83 0.36 -0.70; O -2.91 0.12 0.73; O -1.13 -2.65 0.86; O -0.84 2.94 -0.47; O -0.67 -0.63 2.99; O 1.93 2.03 -1.82; O -1.05 -2.56 -1.93; O -1.40 2.09 2.31; O -1.09 1.65 -2.81"}, "cell's_gap_eV": {"r²SCAN": 1.03, "HSE06": 2.08, "DD-PBE0": 2.76, "HISS": 2.98, "HSE06, relaxed": 2.15}, "calculated_static_permittivity_in_the_correction": 14.6, "charges": [{"charge": "+2", "starting_structures": "29, of which 5 went to another place or bonding", "has_settled_at_another_O_site": {"its_metals_(and_how_many_O_each_has)": "In at 2.13 Å (5 O), In at 2.21 Å (5 O), In at 2.25 Å (5 O), In at 2.25 Å (6 O)", "Bader_charge_e": -1.28, "electron's_potential_energy_over_the_mean_at_O_eV": -0.1}, "from_the_chosen_site_Å": 2.79, "film's_change": {"furthest_move": "O by 2.47 Å", "move_over_0.5_Å": "2 O", "bonds_broken": "3 In–O", "bonds_made": "3 In–O"}, "atoms_within_3.5_Å_xyz": "In 1.10 1.11 1.60; O -0.89 -0.18 -2.06; O -1.34 0.64 1.97; O 0.20 2.49 0.25; In -1.27 -1.42 1.63; O -0.01 -2.56 0.11; In -0.98 1.81 -1.53; In 0.49 -1.80 -1.87; O 2.55 -0.44 1.47; O -2.74 -1.84 0.23; O 2.03 -0.61 -2.54", "formation_energy_eV": {"r²SCAN": 2.2, "HSE06": 2.34, "DD-PBE0": 2.96, "HISS": 3.46, "HSE06, relaxed": 2.41}, "of_which_the_images'_correction_in_r²SCAN_eV": 0.35, "a_lower_form_one_hop_away": {"hop": "the vacancy moves", "barrier_in_r²SCAN_eV": 0.23, "formation_energy_eV": {"r²SCAN": 1.72, "HSE06": 1.89, "DD-PBE0": 2.51, "HISS": 3.02, "HSE06, relaxed": 1.95}}, "formation_energy_at_the_chosen_site,_before_it_settles_eV": {"r²SCAN": 2.47, "HSE06": 2.57, "DD-PBE0": 3.19, "HISS": 3.68, "HSE06, relaxed": 2.62}}, {"charge": "+1", "starting_structures": "2, of which 1 gave electrons to the conduction band", "trapped_electrons": {"of_the_highest_filled_level": "In with 4 O has 22% (and gains 0.39 e), In with 4 O has 7% (and gains 0.14 e), In with 5 O has 6% (and gains 0.13 e)", "closest_of_those_metals": "In–In at 3.30 Å, against 3.33 in the perfect film"}, "film's_change": {"furthest_move": "O by 0.62 Å", "move_over_0.5_Å": "1 O"}, "trapped_electrons'_Kohn–Sham_level_eV": {"r²SCAN": -0.29, "HSE06": -0.68, "DD-PBE0": -1.31, "HISS": -1.15, "HSE06, relaxed": -0.72}, "formation_energy_eV": {"r²SCAN": 3.32, "HSE06": 3.33, "DD-PBE0": 3.66, "HISS": 4.17, "HSE06, relaxed": 3.35}, "of_which_the_images'_correction_in_r²SCAN_eV": 0.11}, {"charge": "0", "starting_structures": "34, of which 7 gave electrons to the conduction band", "trapped_electrons": {"of_the_highest_filled_level": "In with 4 O has 22% (and gains 0.69 e), In with 5 O has 8% (and gains 0.25 e), In with 4 O has 7% (and gains 0.22 e)", "closest_of_those_metals": "In–In at 2.99 Å, against 3.33 in the perfect film"}, "film's_change": {"furthest_move": "O by 0.52 Å", "move_over_0.5_Å": "1 O"}, "atoms_within_3.5_Å_xyz": "In -1.33 0.65 -0.80; In 0.10 0.97 1.81; In 0.48 -1.93 -0.65; O 2.00 0.83 0.92; O 1.54 -0.66 -2.10; O -2.87 0.08 0.74; O -1.13 -2.60 0.85; O -0.75 2.86 -0.41; O -0.69 -0.58 2.94; In 2.92 0.40 -0.90; O -1.05 -2.58 -1.93; O -1.11 1.63 -2.76", "trapped_electrons'_Kohn–Sham_level_eV": {"r²SCAN": -0.38, "HSE06": -0.84, "DD-PBE0": -1.47, "HISS": -1.28, "HSE06, relaxed": -0.93}, "formation_energy_eV": {"r²SCAN": 3.28, "HSE06": 3.09, "DD-PBE0": 3.12, "HISS": 3.6, "HSE06, relaxed": 3.1}}], "level_(+2/0)_from_the_conduction_edge_eV": {"r²SCAN": 0.54, "HSE06": 0.38, "DD-PBE0": 0.08, "HISS": 0.07, "HSE06, relaxed": 0.34}, "that_level_with_the_lower_forms_one_hop_away_eV": {"r²SCAN": 0.78, "HSE06": 0.6, "DD-PBE0": 0.31, "HISS": 0.29, "HSE06, relaxed": 0.57}, "stable_charge_at_the_conduction_edge,_before_any_hop": {"r²SCAN": "+2", "HSE06": "+2", "DD-PBE0": "+2", "HISS": "+2", "HSE06, relaxed": "+2"}, "those_methods_agree_on_it": true, "levels_with_every_charge_at_the_chosen_site_eV": {"(+2/0)": {"r²SCAN": 0.41, "HSE06": 0.26, "DD-PBE0": -0.04, "HISS": -0.04, "HSE06, relaxed": 0.24}, "(+2/+1)": {"r²SCAN": 0.85, "HSE06": 0.76, "DD-PBE0": 0.47, "HISS": 0.48, "HSE06, relaxed": 0.73}, "(+1/0)": {"r²SCAN": -0.03, "HSE06": -0.24, "DD-PBE0": -0.54, "HISS": -0.57, "HSE06, relaxed": -0.25}}, "correlation_energy_U_there,_the_second_electron's_level_less_the_first's_eV": {"r²SCAN": -0.88, "HSE06": -1.0, "DD-PBE0": -1.01, "HISS": -1.06, "HSE06, relaxed": -0.98}, "notes": ["At charge +1, in r²SCAN, the highest filled level lies over the conduction edge or within 0.6 eV of it, so in a larger cell the band may take its electrons."], "note_on_the_runs": "A run of rough relaxations has up to four, with the time of all and the steps of the longest.", "run_times": ["rough r²SCAN relaxations of a search, in our DFT code, 36 runs (176 to 177 atoms): 66 to 826 s each on 8 vCPUs (AMD EPYC).", "relaxations with a learned potential, and not DFT, 2 runs (176 atoms): 4 to 6 s each on one shared H100.", "r²SCAN relaxation and single point, in our DFT code, 4 runs (176 atoms): 227 to 611 s each on 8 vCPUs (AMD EPYC).", "single points in HSE06, DD-PBE0, HISS, with the search for lower states, in our DFT code, 5 runs (176 to 177 atoms): 39 to 99 s each on one H200.", "HSE06 relaxation and single point, in our DFT code, 5 runs (176 to 177 atoms): 21 to 46 s each on one H200.", "the molecule O₂ in each method, in our DFT code (2 atoms): 82 s on one H200.", "r²SCAN force constants by finite differences, in our DFT code (177 atoms): 199 s on 8 vCPUs (AMD EPYC).", "r²SCAN relaxation and single point, in our DFT code (177 atoms): 14 s on one H200.", "single points in r²SCAN, HSE06, DD-PBE0, HISS, with the search for lower states, in our DFT code (177 atoms): 138 s on one H200.", "single points in HSE06, with the search for lower states, in our DFT code (177 atoms): 45 s on one H200."]}